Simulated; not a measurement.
{"formula": "PuGe3", "space_group": "Pm-3m", "property": "altermagnetism and spin splitting", "method": {"name": "r²SCAN", "program": "dft", "known_error": "Its classing of a given order agreed with a second analysis for all 137 antiferromagnets in our tests, so it is as sure as the calculated order and structure."}, "notes": ["These values belong to the calculated collinear order, which may well not be the real one, and another order would have others.", "The values leave out spin–orbit coupling.", "The remaining notes are on the crystal's structure and ground state.", "A partly filled 5f shell has several states in r²SCAN, and a calculation can end in one that is up to 0.1 eV per atom above the lowest, with another gap and another ranking of the magnetic orders. In our tests, r²SCAN's volumes for metals with moments on plutonium ran from 6% too small to 10% too large.", "The moments on plutonium are the spins alone, without the orbital moment, which opposes the spin and is usually as large or larger. The real moments on plutonium, and their order, may be quite different, and in many such metals they vanish. With five 5f electrons plutonium's real moment is about 1 μB at most, and with six it is zero, so a larger spin here doesn't mean a larger real moment.", "DFT can miss strong correlation in the 5f bands of plutonium, so the real states at the Fermi level may be quite different.", "r²SCAN can give a metal moments that are too large, or that the real one lacks, and can choose the wrong order."], "caution": "The crystal's structure or ground state is in some doubt; see the notes after the results.", "structure": {"cell": {"a": 4.257}, "sites": [["Pu", "1a", 0, 0, 0], ["Ge", "3c", 0, 0.5, 0.5]], "relaxed_in": "r²SCAN", "starting_structure": "a calculated one from the Materials Project"}, "values": {"is_altermagnet": false, "largest_spin_moment_within_a_sphere_μB": 4.86}, "ground_state": {"method": "r²SCAN", "program": "dft", "energy_above_hull_meV_per_atom": 16, "magnetic_order": "antiferromagnetic"}, "notes_on_the_results": {"notes": ["In the calculated order, spins are opposed in 2/3 of the Pu–Pu pairs at 4.26 Å and in 2/3 at 6.02 Å. The real crystal's pattern can be another.", "It isn't an altermagnet, since a translation takes one spin's atoms to the other's, which makes the two spins' bands the same at every k-point. None of the orders that were searched is one.", "The remaining notes are on the crystal's structure and ground state.", "Learned potentials relaxed some other structures of this formula and put them higher, and DFT didn't calculate them, so one may still be lower.", "In its magnetic order, a distortion strains the crystal by up to 1.4%, which is averaged out in the structure that is given."]}}